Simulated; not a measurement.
{"formula": "CaHf4Se8", "space_group": "R-3m", "property": "relaxed structure and formation energy", "method": {"name": "r²SCAN+rVV10", "program": "dft"}, "notes": ["A learned potential took the relaxation's first steps, and DFT finished it. No distortion of lower symmetry was looked for, except any that an order of spins or orbitals brings, so the crystal may be unstable against one.", "The values with spin–orbit coupling rest on a further run, with no atom moved. All the others leave it out.", "The hull is built from a list of measured and predicted phases of these elements, in the same method. Most of those were relaxed by a learned potential and then loosely by DFT, which in a few left the potential's cell as it was.", "In our tests the cohesive energies of 22 transition metals missed by 0.4 eV per atom on average, and a compound carries its elements' errors in proportion.", "The states at the Fermi level are averaged over about 0.1 eV.", "A label such as Hf1 counts that element's sites, in the structure's order.", "The formation energy is relative to fcc Ca, hcp Hf and trigonal Se.", "Our list of phases has no other structure of this formula, so none was compared."], "structure": {"cell": {"a": 7.48, "c": 20.414}, "sites": [["Ca", "3a", 0, 0, 0], ["Hf", "3b", 0, 0, 0.5], ["Hf", "9d", 0.5, 0, 0.5], ["Se", "6c", 0, 0, 0.2437], ["Se", "18h", 0.1634, 0.8366, 0.5782]], "relaxed_in": "r²SCAN+rVV10", "before_relaxation": {"source": "a calculated one from the Alexandria database", "space_group": "R-3m", "cell": {"a": 7.508, "c": 21.146}, "sites": [["Ca", "3a", 0, 0, 0], ["Hf", "3b", 0, 0, 0.5], ["Hf", "9d", 0.5, 0, 0.5], ["Se", "6c", 0, 0, 0.2414], ["Se", "18h", 0.164, 0.836, 0.5764]]}}, "values": {"formation_energy_eV_per_atom": -1.633, "energy_above_hull_meV_per_atom": 8, "cohesive_energy_eV_per_atom": 5.52, "band_gap_eV": 0.0, "states_at_fermi_level_per_eV_per_atom": 0.31, "unenhanced_sommerfeld_coefficient_mJ_per_K2_per_mol_of_atoms": 0.73, "density_g_per_cm3": 6.98, "volume_Å3_per_atom": 25.36, "magnetic_order": "none", "formation_energy_with_spin_orbit_eV_per_atom": -1.629, "band_gap_with_spin_orbit_eV": 0.0, "states_at_fermi_level_with_spin_orbit_per_eV_per_atom": 0.31, "dimensions_of_bonding": 3, "is_polar": false, "nearest_neighbours_Å": {"Hf–Se": 2.65, "Ca–Se": 2.85}, "neighbours": {"Ca": "6 Se at 2.85 Å [CaSe₆ octahedron, angles 84 to 96°]", "Hf1": "6 Se at 2.65 Å [HfSe₆ octahedron]", "Hf2": "6 Se (2 at 2.67 and 4 at 2.70 Å) [HfSe₆ octahedron]", "Se1": "3 Hf at 2.67 Å", "Se2": "3 Hf (1 at 2.65 and 2 at 2.70 Å) and 1 Ca at 2.85 Å"}, "shortest_distances_of_other_pairs_Å": {"Hf–Hf": 3.74}, "lowest_mixture_of_other_formulas": [{"formula": "HfSe2", "space_group": "P-3m1", "share_of_atoms": 0.692, "formation_energy_eV_per_atom": -1.545, "structure_is_from": "the Materials Project"}, {"formula": "CaSe", "space_group": "Fm-3m", "share_of_atoms": 0.154, "formation_energy_eV_per_atom": -2.337, "structure_is_from": "the Materials Project"}, {"formula": "HfSe", "space_group": "P-6m2", "share_of_atoms": 0.154, "formation_energy_eV_per_atom": -1.375, "structure_is_by_analogy": true}], "energy_above_that_mixture_meV_per_atom": 8}, "notes_on_the_results": {"notes": ["Through its 6 Se, Ca shares edges with 6 Hf, and corners with 6 Hf. Through its 6 Se, Hf1 shares edges with 6 Hf, and corners with 6 Ca. Through its 6 Se, Hf2 shares edges with 2 Ca and 6 Hf.", "The relaxed crystal is itself among the listed phases, one from Alexandria.", "No lower state came from starting with parallel or opposed spins."], "on_the_method": {"known_error": "On compounds with a large volume per atom in our tests, it missed measured formation enthalpies by 0.06 eV per atom and volumes by 1.7% on average. Its competing phases and elements may have used any of our builds. Put on one zero, their energies agreed within 0.13 meV per atom in nine of ten, but about one magnetic run in fifty ended in another state."}}, "run_times": {"relaxation_and_ground_state": ["The learned potential PET-MAD, first guess at the structure, which DFT may not use (13 atoms): 11 s on 4 vCPUs (Intel Xeon).", "r²SCAN+rVV10 single point, 10 runs: from 13 s (13 atoms, 3×3×3 k-mesh, spin-polarised) to 90 s (13 atoms, 100 k-points, spin-polarised, light settings) on 4 vCPUs (Intel Xeon), summing to 6.1 min.", "r²SCAN+rVV10 single point (26 atoms, 50 k-points, spin-polarised, light settings): 9 s on 16 vCPUs (AMD EPYC).", "r²SCAN+rVV10 relaxation (13 atoms, 5×5×5 k-mesh, 5 steps): 38 s on 4 vCPUs (Intel Xeon 6975P-C).", "r²SCAN+rVV10 single point with band energies (13 atoms, 162 k-points, bands at 90 k-points): 40 s on 4 vCPUs (AMD EPYC 9R45).", "r²SCAN+rVV10 single point with density of states (13 atoms, 4×4×4 k-mesh, 8×8×8 k-mesh for the density of states): 28 s on 4 vCPUs (AMD EPYC 9R14).", "r²SCAN+rVV10+SOC single point with density of states (13 atoms, 4×4×4 k-mesh, 8×8×8 k-mesh for the density of states): 2.2 min on 16 vCPUs (Intel Xeon).", "Together these used 70 vCPU-minutes."]}}